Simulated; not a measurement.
{"formula": "Ca10Si6F", "space_group": "I-42m", "property": "plasma frequency and Fermi velocity", "method": {"name": "r²SCAN", "program": "The DFT code and BoltzTraP2 26.3.1", "known_error": "In our tests on 28 metals, its plasma frequencies missed the measured ones by 13% in the median and were mostly too high, most of all in the magnets Fe and FeSn, at 1.7 and 2.6 times the measured."}, "notes": ["BoltzTraP2 interpolated the bands from 330 irreducible k-points. The sums over the Fermi surface are at 300 K, without spin–orbit coupling. The plasma frequency is Drude's, unscreened. All electrons are taken to have one mean free path λ, which isn't calculated. Correlations that make electrons heavier are left out.", "These are the figures of the magnetic order that is given, and can change much with that order."], "caution": "The crystal's structure or ground state is in some doubt; see the notes after the results.", "values": {"plasma_frequency_eV": 0.85, "rms_fermi_velocity_1e5_m_per_s": 1.09, "resistivity_times_mean_free_path_1e-16_ohm_m2": 83.2, "lowest_plasma_frequency_eV": 0.82, "highest_plasma_frequency_eV": 0.87, "resistivity_times_mean_free_path_along_best_axis_1e-16_ohm_m2": 80.3, "resistivity_times_mean_free_path_along_worst_axis_1e-16_ohm_m2": 89.5, "spin_polarisation_of_current_percent": -84}, "structure": {"cell": {"a": 7.63, "c": 14.673}, "sites": [["Ca", "4d", 0, 0.5, 0.25], ["Ca", "8i", 0.1676, 0.1676, 0.101], ["Ca", "8i", 0.18, 0.18, 0.3904], ["Si", "4c", 0, 0.5, 0], ["Si", "8i", 0.1117, 0.1117, 0.7473], ["F", "2a", 0, 0, 0]], "relaxed_in": "r²SCAN", "starting_structure": "a calculated one from the Materials Project"}, "ground_state": {"method": "r²SCAN", "program": "dft", "energy_above_hull_meV_per_atom": 6, "magnetic_order": "ferromagnetic", "kind_of_order_is_decided_in_this_method": false}, "notes_on_the_results": {"notes": ["The plasma frequency is 0.87 eV in the ab plane and 0.82 along c, with a root mean square of 0.85.", "The resistivity times λ is 80.3 × 10⁻¹⁶ Ω m² in the ab plane and 89.5 along c, with a harmonic mean of 83.2.", "The mean plasma frequency is 0.24 eV for the majority spin and 0.82 eV for the minority spin, which add in squares. In these sums the two spins have 0.05 and 0.54 states per eV and atom, with root-mean-square velocities of 1.07 and 1.09 × 10⁵ m/s. With one relaxation time, the current's spin polarisation is 84%, in favour of the minority spin.", "The remaining notes are on the crystal's structure and ground state.", "The magnetic order is undecided, since the lowest states are too close to rank with confidence. DFT often gives a metal weak moments that the real one lacks, so this one's may not be real."]}, "run_times": {"this_property": ["r²SCAN single point with band energies, 7 runs (17 atoms, 200 k-points, spin-polarised): from 27 s (bands at 27 k-points) to 2.3 min (bands at 320 k-points) on 16 vCPUs (AMD EPYC), summing to 9.9 min.", "BoltzTraP2, band interpolation and Boltzmann transport, 4 runs (17 atoms, 10 bands): from 2 s (27 irreducible k-points) to 4 s (330 irreducible k-points) on 4 vCPUs (AMD EPYC), summing to 11 s.", "Together these used 2.7 vCPU-hours."]}}